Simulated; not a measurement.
{"formula": "Ba3Gd2P4S16", "space_group": "Pbcn", "property": "relaxed structure and ground state", "method": {"name": "r²SCAN+rVV10", "program": "dft", "in_general": "The crystal is relaxed with density functional theory in a plane-wave PAW code, using r²SCAN+rVV10, with spin. That is r²SCAN, a meta-GGA functional, with the nonlocal rVV10 term for dispersion forces. DFT starts from a learned potential's guess (PET-MAD or PET-OMat) where that lies near the starting structure, and from the starting structure too where the guess goes far. A few collinear magnetic orders are tried wherever a moment survives, and the relaxation keeps the starting symmetry unless such an order lowers it. All this is at 0 K, for perfectly ordered crystals, without zero-point energy, spin–orbit coupling or a Hubbard U."}, "structure": {"cell": {"a": 19.131, "b": 10.272, "c": 12.658}, "sites": [["Ba", "4c", 0, 0.1192, 0.25], ["Ba", "8d", 0.2282, 0.2136, 0.6122], ["Gd", "8d", 0.0741, 0.3707, 0.8878], ["P", "8d", 0.1037, 0.496, 0.1398], ["P", "8d", 0.1309, 0.0581, 0.9529], ["S", "8d", 0.0168, 0.3874, 0.1007], ["S", "8d", 0.0316, 0.116, 0.915], ["S", "8d", 0.0697, 0.3179, 0.668], ["S", "8d", 0.146, 0.0662, 0.1144], ["S", "8d", 0.1498, 0.1214, 0.396], ["S", "8d", 0.1535, 0.4337, 0.2695], ["S", "8d", 0.1696, 0.4942, 0.5147], ["S", "8d", 0.1932, 0.2032, 0.8881]], "relaxed_in": "r²SCAN+rVV10", "starting_structure": "a measured one from the Crystallography Open Database", "before_relaxation": {"space_group": "Pbcn", "cell": {"a": 19.127, "b": 10.28, "c": 12.648}, "sites": [["Ba", "4c", 0, 0.1196, 0.25], ["Ba", "8d", 0.2279, 0.2108, 0.6111], ["Gd", "8d", 0.0737, 0.3714, 0.8871], ["P", "8d", 0.1032, 0.4957, 0.1396], ["P", "8d", 0.131, 0.0597, 0.9517], ["S", "8d", 0.0167, 0.3871, 0.1005], ["S", "8d", 0.032, 0.1165, 0.9139], ["S", "8d", 0.0699, 0.3188, 0.6674], ["S", "8d", 0.1464, 0.0685, 0.1126], ["S", "8d", 0.1505, 0.1185, 0.3946], ["S", "8d", 0.1529, 0.4325, 0.2688], ["S", "8d", 0.1688, 0.4931, 0.5148], ["S", "8d", 0.193, 0.205, 0.8859]]}}, "values": {"volume_Å3_per_atom": 24.87, "density_g_per_cm3": 3.64, "formation_energy_eV_per_atom": -1.391, "cohesive_energy_eV_per_atom": 4.54, "band_gap_eV": 2.58, "least_direct_gap_eV": 2.58, "magnetic_order": "antiferromagnetic", "net_spin_moment_μB_per_formula_unit": 0.0, "largest_atomic_spin_moment_μB": 6.98}, "measured": ["The calculation began from the structure of COD 4000672 (Klawitter et al., Chemistry of Materials, 2005, doi:10.1021/cm051860n)."], "notes_on_the_results": {"notes": ["Relaxed Ba₃Gd₂P₄S₁₆: space group Pbcn, 100 atoms in the primitive cell, 24.87 Å³ per atom, 3.64 g/cm³", "Neighbours: Ba1 has 8 S at 3.25 to 3.41 Å. Ba2 has 9 S at 3.23 to 3.56 Å. Gd has 8 S at 2.76 to 3.04 Å. P1 and P2 have 4 S at 2.00 to 2.08 Å. S1 and S3 have 1 P at 2.05 to 2.06 Å, 2 Gd at 2.84 to 3.04 Å and 1 Ba at 3.29 to 3.36 Å. S2 and S6 have 1 P at 2.00 to 2.05 Å, 1 Gd at 2.76 to 2.93 Å and 1 Ba at 3.25 to 3.37 Å. S4 has 1 P at 2.07 Å and 3 Ba (1 at 3.28, 1 at 3.30 and 1 at 3.32 Å). S5 has 1 P at 2.01 Å and 2 Ba at 3.26 and 3.41 Å. S7 and S8 have 1 P at 2.03 to 2.08 Å, 1 Gd at 2.80 to 2.86 Å and 2 Ba at 3.23 to 3.56 Å. The shortest Ba–P distance is 3.83 Å.", "Formation energy: −1.391 eV per atom, from bcc Ba (space group Im-3m), ferromagnetic hcp Gd (space group P6_3/mmc), black P (space group Cmce; measured enthalpies usually start from red P or else from white P, which lies higher) and orthorhombic S₈ (space group Fddd).", "Magnetism: undecided, since the lowest states are too close to rank with confidence. One has a net moment of 7.0 μB per formula unit, and the results here are for another, which is antiferromagnetic, with no net moment. Spins are parallel out to 4.49 Å, and opposed in all of the Gd–Gd pairs at 4.81 Å. The spins form alternating (010) layers, 2.5 to 2.7 Å apart. The moments within atomic spheres, whose radii are about 0.4 of each atom's shortest bond and so grow with it, are Gd ±6.98 μB. A doubled cell would be over our limit of 160 atoms, so spins that are one cell apart were parallel in every start.", "This is the lowest state found from 25 collinear starts. On the structure relaxed from parallel spins, rougher runs with fewer k-points give the states these energies in meV per Gd, by the share of Gd–Gd pairs that are opposed: this order (none at 4.49 Å, all at 4.81 Å and none at 8.47 Å), −0.2; none at 4.49 Å, all at 4.81 Å and all at 8.47 Å, −0.2; none at 4.49 Å, half at 4.81 Å and half at 8.47 Å, −0.1; 1/4 at 4.49 Å, 3/4 at 4.81 Å and 1/4 at 8.47 Å, −0.1; parallel, 0; all at 4.49 Å, none at 4.81 Å and none at 8.47 Å, +0.1. With the full k-points, and relaxed only where that promised a gain, this state lies 0.2 meV per Gd below parallel spins. Relaxing this order promised next to no gain, so its structure is the one to which the parallel start relaxed. The list leaves out further states, from −0.1 up.", "Band gap (r²SCAN+rVV10): 2.58 eV, direct, at a point near k = (0, 0, 0.17). The conduction bands are as low at a point near k = (0.02, 0.27, 0.21), to within 0.01 eV. Here k is in the reciprocal axes of the conventional cell."]}, "run_times": {"this_calculation": ["The learned potential PET-OMat, first guess at the structure, which DFT may not use (100 atoms): 11 s on 4 vCPUs (AMD EPYC).", "r²SCAN+rVV10 single point, 29 runs (100 atoms, spin-polarised): from 40 s (4 k-points, light settings) to 5.1 min (18 k-points) on 16 vCPUs, summing to 60 min.", "r²SCAN+rVV10 relaxation (100 atoms, 4 k-points, spin-polarised, 7 steps): 5.2 min on 16 vCPUs (Intel Xeon).", "r²SCAN+rVV10 single point with band energies, 3 runs (100 atoms, 18 k-points, spin-polarised): from 7.1 min (bands at 28 k-points) to 8.7 min (bands at 20 k-points) on 16 vCPUs, summing to 23 min.", "Together these used 24 vCPU-hours."]}}